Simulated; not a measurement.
{"reaction": "[In(H₂O)₆]³⁺ + C₄H₁₃N₃ ⇌ [In(C₄H₁₃N₃)(H₂O)₃]³⁺ + 3 H₂O", "what": "Binding of C₄H₁₃N₃, to give In(III) with 1 × diethylenetriamine, at a net charge of +3", "ligand": {"name": "diethylenetriamine", "as_a_neutral_molecule": "C₄H₁₃N₃", "SMILES_without_its_movable_protons,_and_with_its_donors_numbered": "[NH2:1]CC[NH:2]CC[NH2:3]"}, "about": "An equilibrium in water at 25 °C and infinite dilution, of the sort that decides what wet etches, cleans and polishes dissolve and keep in solution. A complex here has one central atom, and is given in its lowest form found, with whatever number of bound waters that has. Ions and ligands are crossed to fill series, so many of these species would really precipitate, polymerise or react further, or form too slowly to be seen, and none of that is considered.", "series": ["Binding of C₄H₁₃N₃, to give M(III) with 1 × diethylenetriamine, at a net charge of +3", "Binding of L, with a charge of 0, to give In(III) with 1 × L, at a net charge of +3", "Binding of C₄H₁₃N₃, to give In(III) with n × diethylenetriamine, at a net charge of +3"], "method": {"solvent": "There are two models of the water, both inside a continuum. The fuller one gives each solute 12 explicit outer waters, beyond any that are bound to its centre. The other has no outer waters. The continuum has no hydrogen bonds, and hydrates small or highly charged ions too weakly, so without outer waters a reaction that neutralises charge is often too favourable by many powers of ten.", "structures": "The learned potential OrbMol-v2, with a cheap continuum and corrections from DFT, searched the number of bound waters, the donors, the protons' places, the shape and the conformation. The lowest forms were then relaxed in B3LYP-D4 by PySCF, in C-PCM water with SMD's radii, with def2-SVP on H to F, def2-TZVP on heavier atoms (less the main groups' f functions), and diffuse functions on N, chalcogens and halogens. They were ranked by their free energy in ωB97M-V, the main method, less 8 kJ/mol for each bound water, which is our estimate of its gain from outer waters. The lowest was given outer waters, as were any close second and any likely form with one or two more bound waters, which may last only among outer ones. The lowest of those was then taken, by that method and the potential's vibrations, or by DFT's own where those were in doubt. It's used in every method. The model with no outer waters uses the form from which that cluster was begun, which needn't be its own lowest. Except under its clusters, a species is described below as it is with no outer waters.", "outer_waters": "The learned potential searched about 250 arrangements of the outer waters on that form, and B3LYP-D4 relaxed the whole of the likeliest cluster in which the solute keeps its protons and ligands. Its vibrations are from one-sided differences of DFT's forces, less the potential's estimate of their anharmonic error. A solute X has the chemical potential of X(H₂O)₁₂, less that of (H₂O)₁₂ at a twelfth of the liquid's concentration. One minimum so stands for the liquid's many arrangements. Bound waters may come off as it relaxes, which leaves more than 12 outer ones, and those further ones are subtracted at water's own chemical potential. The solute's conformation isn't searched again among the waters, so it may keep an inner hydrogen bond that they would really open. A free ligand, or an ion with only water's ligands, usually has the mean of two or three independent searches. Any CCSD(T) value with outer waters is ωB97M-V's, plus what CCSD(T) changes in the reaction without them, in which each proton is for this counted as H₃O⁺ less H₂O. There is none if a species has another form among the waters.", "free_energies": "All methods share the terms for nuclear motion: a rigid rotor with B3LYP-D4's unscaled harmonic vibrations, from differences of its forces, with Grimme's free-rotor entropy for modes under about 100 cm⁻¹. Small imaginary wavenumbers, which waters' nearly free turns often give, count as real. The terms include the spin's multiplicity and the symmetry number, which for a complex and its clusters is that of its donors on the nearest ideal polyhedron, halved if it's chiral and its ligand isn't. A linear complex has the whole molecule's, if that is larger. Other forms, conformers and orbital degeneracy aren't counted. Solutes are at 1 mol/L, and water is the pure liquid.", "energies": "Final energies are single points by PySCF, in the def2-TZVPD basis with density fitting, in SMD's continuum of water at 25 °C, with SMD18's radii for Br and I and at least 2 Å for each metal. Elements past Kr have def2's scalar-relativistic core potentials, and there is no other relativity, no spin–orbit coupling and no counterpoise correction. The second continuum is C-PCM, with 1.2 times the van der Waals radii (1.32 Å for H, and at least 2.4 Å for metals) and no surface tensions. The values in a vacuum are on the same structures. There most ions with two or more negative charges don't bind their last electrons, which only the basis holds in. CCSD(T) is a composite estimate of its basis limit in a vacuum, with ωB97M-V's solvation energy added: Hartree–Fock in quadruple zeta, MP2's correlation extrapolated from triple and quadruple zeta (both by PySCF), and Psi4's DLPNO-CCSD(T) less its local MP2 in triple zeta, with its normal cut-offs, but for a tight one on pairs and looser ones on triples. The bases are jun-cc-pV(n+d)Z for H, B to F and Al to Cl, cc-pwCVnZ for the d block, and aug-cc-pwCVnZ less its highest diffuse shell for the heavier p block, with core potentials from Cu on. The d block's outer cores and the heavier p block's d shells are correlated, and other cores are frozen. On 14 small reactions of ours, the local approximation was 0.014 eV (0.6% of their mean size) from canonical CCSD(T) on average, and at most 0.04 eV (3%), and bound every complex a little too weakly.", "water": "With outer waters, a water molecule's chemical potential is the step from (H₂O)₁₂ to (H₂O)₁₃, by the means of about 16 searches of each. Without them, it's that of one molecule in the continuum, at 55.34 mol/L.", "properties": "Charges, spins and Wiberg's bond orders are of ωB97M-V's orbitals in SMD, in intrinsic atomic orbitals that are built on the free atoms' Hartree–Fock orbitals. The frontier levels are that calculation's too, where the lowest empty one is often a diffuse state, and the dipole is about the centre of mass.", "tests": "Of 464 species that were searched again with twice the starts, 13 came out over 14 kJ/mol lower with outer waters, which is 2.5 powers of ten in a constant, and 13 as much higher. The largest fall was 25 kJ/mol. Of 925 searches of outer waters on ions that had several, 1 ended over 25 kJ/mol above their middle one, or the lower of two. Such a stray is left out, but wouldn't be noticed in a complex with a ligand, which nearly always has only one. In 189 reactions with no outer waters, ωB97M-V/def2-QZVPPD was 2.9 kJ/mol from the main method on average (4.2% of their free energies' mean size). In 189 reactions with no outer waters, ωB97M-V by Psi4 was 0.9 kJ/mol from the main method on average (1.3% of their free energies' mean size).", "runs": "The runs below include those on rival forms, whose warnings needn't apply to the forms that are used."}, "results": [{"model": "with 12 outer waters", "equation": "[In(H₂O)₆]³⁺ + C₄H₁₃N₃ ⇌ [In(C₄H₁₃N₃)(H₂O)₃]³⁺ + 3 H₂O", "known_error": "Against 553 binding constants that were measured, or follow from measured constants, ωB97M-V's values with 12 outer waters were 2.5 powers of ten off on average (50% of their mean size), with a mean error of +1.8. The other methods' average misses were: PBE0-D3(BJ) 3.3, r²SCAN-D4 2.9, CCSD(T) 2.5 (on 131). Between like-charged cases that differ only in the ion or the ligand, the 2741 changes were off by 67% of their measured mean size, and 92% of the 1754 of a power of ten or more had the right sign. Within one oxidation state, the 2708 changes were off by 67% of their measured mean size, and 92% of the 1736 of a power of ten or more had the right sign. The check of ωB97M-V, whose marks were 2 powers of ten, 50% and 85%, was missed. For the 80 with a ligand that we class, like this one, as binding by three or more donors, the mean error was +6.2, with a standard deviation of 4.0. For the 17 with this ion, the mean error was +0.4, with a standard deviation of 2.4. For the 3 with this ligand, the mean error was +4.5. Too few have this case's charges to give an error for those.", "scatter": "Independent searches of one solute's outer waters scatter by about 6 kJ/mol, which here is a standard deviation of about 1.4 in the value.", "log₁₀ K of binding": {"ωB97M-V": 15.3, "PBE0-D3(BJ)": 16.8, "r²SCAN-D4": 13.1, "CCSD(T)": 17.0}, "agreement": "The 4 methods agree in sign, and span 3.9, or 25% of ωB97M-V's value. They share the structures and the model of the water, whose errors aren't in that spread."}, {"model": "with no outer waters", "equation": "[In(H₂O)₆]³⁺ + C₄H₁₃N₃ ⇌ [In(C₄H₁₃N₃)(H₂O)₃]³⁺ + 3 H₂O", "known_error": "Against 553 binding constants that were measured, or follow from measured constants, ωB97M-V's values with no outer waters were 9.3 powers of ten off on average (185% of their mean size), with a mean error of +9.3. The other methods' average misses were: PBE0-D3(BJ) 10.0, r²SCAN-D4 10.1, LC-ωPBE-D3(BJ) 10.4, CCSD(T) 9.1 (on 188). Between like-charged cases that differ only in the ion or the ligand, the 2741 changes were off by 121% of their measured mean size, and 93% of the 1754 of a power of ten or more had the right sign. Within one oxidation state, the 2708 changes were off by 120% of their measured mean size, and 93% of the 1736 of a power of ten or more had the right sign. The check of ωB97M-V, whose marks were 2 powers of ten, 50% and 85%, was missed. For the 80 with a ligand that we class, like this one, as binding by three or more donors, the mean error was +16.8, with a standard deviation of 9.9. For the 17 with this ion, the mean error was +11.2, with a standard deviation of 5.1. For the 3 with this ligand, the mean error was +10.7. Too few have this case's charges to give an error for those.", "log₁₀ K of binding": {"ωB97M-V": 25.8, "PBE0-D3(BJ)": 28.1, "r²SCAN-D4": 25.5, "LC-ωPBE-D3(BJ)": 29.4, "CCSD(T)": 27.5}, "agreement": "The 5 methods agree in sign, and span 3.9, or 15% of ωB97M-V's value. They share the structures and the model of the water, whose errors aren't in that spread.", "in_another_continuum": {"ωB97M-V in C-PCM": 32.9}}], "free_energy's_parts_kJ_per_mol": {"ωB97M-V energy in a vacuum": -290.5, "ωB97M-V SMD solvation": 167.9, "B3LYP-D4 nuclear motion, with spin and symmetry": -24.5, "total with no outer waters": -147.1, "ωB97M-V change to the model with outer waters": 59.7, "total with 12 outer waters": -87.4}, "species": [{"species": "[In(H₂O)₆]³⁺", "spin": "singlet", "coordination_number": 6, "shape": "octahedral", "bonds_to_the_centre": [{"donor": "H₂O", "B3LYP-D4_lengths_Å": [2.191, 2.192, 2.193, 2.193, 2.197, 2.199], "ωB97M-V_bond_orders": [0.33, 0.33, 0.33, 0.33, 0.33, 0.33]}], "ωB97M-V_charges_e": {"In": 1.79, "H₂O, on average": 0.2}, "most_positive_proton": {"on": "O", "ωB97M-V_charge_e": 0.451, "B3LYP-D4_bond_length_Å": 0.974}, "ωB97M-V_levels_eV": {"highest filled": -13.05, "lowest empty": -0.287}, "ωB97M-V_dipole_D": 6.04, "ωB97M-V_SMD_solvation_energy_kJ_per_mol": -1974.4, "CCSD_T1_diagnostic": 0.0109, "B3LYP-D4_zero_point_energy_kJ_per_mol": 389.9, "symmetry_number": 24, "searched": {"relaxations by the learned potential": 264, "constitutions ranked by DFT": 9, "forms that DFT began to relax": 6}, "other_forms": [{"form": "[In(H₂O)₇]³⁺", "spin": "singlet", "shape": "capped trigonal prismatic", "donors": {"H₂O": 7}, "free_energy_above_it_with_no_outer_waters_kJ_per_mol": {"ωB97M-V": 15.3, "PBE0-D3(BJ)": 21.7, "r²SCAN-D4": 11.4, "LC-ωPBE-D3(BJ)": 23.9}}, {"form": "[In(H₂O)₈]³⁺", "spin": "singlet", "shape": "square antiprismatic", "donors": {"H₂O": 8}, "free_energy_above_it_with_no_outer_waters_kJ_per_mol": {"ωB97M-V": 23.5, "PBE0-D3(BJ)": 35.5, "r²SCAN-D4": 18.6, "LC-ωPBE-D3(BJ)": 40.1}}], "forms_compared_with_outer_waters": {"about": "Each is from its own search, and as DFT left it. Their free energies are by ωB97M-V and the learned potential's vibrations, and are unsure by about 10 kJ/mol. ", "forms": [{"form": "[In(H₂O)₆]³⁺", "spin": "singlet", "shape": "octahedral", "donors": {"H₂O": 6}, "free_energy_kJ_per_mol": 0}, {"form": "[In(H₂O)₈]³⁺", "spin": "singlet", "shape": "dodecahedral", "donors": {"H₂O": 8}}]}, "its_clusters_with_outer_waters": [{"hydrogen_bonds_given_to_the_outer_waters": 12, "hydrogen_bonds_taken_from_them": 3, "ωB97M-V_charge_on_them_e": 0.91, "B3LYP-D4_bonds_to_the_centre_Å": {"H₂O": [2.196, 2.199, 2.2, 2.203, 2.204, 2.215]}, "ωB97M-V_chemical_potential_less_that_with_no_outer_waters_kJ_per_mol": -68.6}, {"hydrogen_bonds_given_to_the_outer_waters": 12, "hydrogen_bonds_taken_from_them": 2, "ωB97M-V_charge_on_them_e": 0.98, "B3LYP-D4_bonds_to_the_centre_Å": {"H₂O": [2.168, 2.185, 2.198, 2.198, 2.219, 2.233]}, "ωB97M-V_chemical_potential_less_that_with_no_outer_waters_kJ_per_mol": -74.7}]}, {"species": "C₄H₁₃N₃", "spin": "singlet", "most_positive_proton": {"on": "N", "ωB97M-V_charge_e": 0.298, "B3LYP-D4_bond_length_Å": 1.021}, "ωB97M-V_most_negative_donor's_charge_e": -0.73, "ωB97M-V_levels_eV": {"highest filled": -8.738, "lowest empty": 1.395}, "ωB97M-V_dipole_D": 3.0, "ωB97M-V_SMD_solvation_energy_kJ_per_mol": -45.1, "CCSD_T1_diagnostic": 0.0092, "B3LYP-D4_zero_point_energy_kJ_per_mol": 483.0, "symmetry_number": 1, "searched": {"relaxations by the learned potential": 176, "constitutions ranked by DFT": 1, "forms that DFT began to relax": 5}, "its_clusters_with_outer_waters": [{"hydrogen_bonds_given_to_the_outer_waters": 1, "hydrogen_bonds_taken_from_them": 3, "ωB97M-V_charge_on_them_e": -0.32, "ωB97M-V_chemical_potential_less_that_with_no_outer_waters_kJ_per_mol": 2.6}, {"hydrogen_bonds_given_to_the_outer_waters": 0, "hydrogen_bonds_taken_from_them": 3, "ωB97M-V_charge_on_them_e": -0.36, "ωB97M-V_chemical_potential_less_that_with_no_outer_waters_kJ_per_mol": -0.1}, {"hydrogen_bonds_given_to_the_outer_waters": 1, "hydrogen_bonds_taken_from_them": 3, "ωB97M-V_charge_on_them_e": -0.36, "ωB97M-V_chemical_potential_less_that_with_no_outer_waters_kJ_per_mol": -2.3}]}, {"species": "[In(C₄H₁₃N₃)(H₂O)₃]³⁺", "spin": "singlet", "coordination_number": 6, "shape": "distorted octahedral", "opposite_each_other": ["H₂O and amine N (like atom 1) of C₄H₁₃N₃", "H₂O and amine N (like atom 1) of C₄H₁₃N₃", "H₂O and amine N (like atom 2) of C₄H₁₃N₃"], "bonds_to_the_centre": [{"donor": "amine N (like atom 1) of C₄H₁₃N₃", "B3LYP-D4_lengths_Å": [2.248, 2.249], "ωB97M-V_bond_orders": [0.39, 0.39]}, {"donor": "amine N (like atom 2) of C₄H₁₃N₃", "B3LYP-D4_lengths_Å": [2.282], "ωB97M-V_bond_orders": [0.36]}, {"donor": "H₂O", "B3LYP-D4_lengths_Å": [2.224, 2.258, 2.262], "ωB97M-V_bond_orders": [0.32, 0.3, 0.29]}], "ωB97M-V_charges_e": {"In": 1.59, "C₄H₁₃N₃": 0.84, "H₂O, on average": 0.19}, "most_positive_proton": {"on": "O", "ωB97M-V_charge_e": 0.447, "B3LYP-D4_bond_length_Å": 0.974}, "ωB97M-V_levels_eV": {"highest filled": -10.885, "lowest empty": 0.019}, "ωB97M-V_dipole_D": 6.9, "ωB97M-V_SMD_solvation_energy_kJ_per_mol": -1759.2, "CCSD_T1_diagnostic": 0.0107, "B3LYP-D4_zero_point_energy_kJ_per_mol": 697.1, "symmetry_number": 1, "searched": {"relaxations by the learned potential": 220, "constitutions ranked by DFT": 32, "forms that DFT began to relax": 9}, "other_forms": [{"form": "[In(C₄H₁₄N₃)(OH)(H₂O)₃]³⁺", "spin": "singlet", "shape": "octahedral", "donors": {"amine N (like atom 2) of C₄H₁₄N₃": 1, "amine N (like atom 1) of C₄H₁₄N₃": 1, "H₂O": 3, "OH": 1}, "the_ligands'_movable_protons_are_on": {"amine N (like atom 1)": 1}, "free_energy_above_it_with_no_outer_waters_kJ_per_mol": {"ωB97M-V": 6.5, "PBE0-D3(BJ)": 3.3, "r²SCAN-D4": -2.6, "LC-ωPBE-D3(BJ)": 8.4}}, {"form": "[In(C₄H₁₃N₃)(H₂O)₄]³⁺", "spin": "singlet", "shape": "capped trigonal prismatic", "donors": {"amine N (like atom 1) of C₄H₁₃N₃": 2, "amine N (like atom 2) of C₄H₁₃N₃": 1, "H₂O": 4}, "free_energy_above_it_with_no_outer_waters_kJ_per_mol": {"ωB97M-V": 14.7, "PBE0-D3(BJ)": 19.8, "r²SCAN-D4": 12.0, "LC-ωPBE-D3(BJ)": 22.3}}], "B3LYP-D4_harmonic_wavenumbers_cm⁻¹": "22 36 58 67 72 92 106 117 136 161 176 201 230 252 285 301 312 340 358 380 436 450 458 481 485 509 556 632 635 643 664 683 821 863 874 900 971 990 1005 1039 1044 1078 1090 1110 1122 1172 1230 1285 1304 1313 1326 1374 1375 1406 1413 1443 1450 1456 1460 1472 1572 1573 1574 1579 1596 3068 3077 3080 3085 3128 3134 3144 3146 3465 3474 3506 3537 3543 3717 3723 3726 3792 3798 3800", "B3LYP-D4_atoms_Å": "In 0.000 0.000 0.000; N -0.310 -0.696 2.116; C 0.805 -0.196 2.960; C 1.263 1.191 2.508; N 1.624 1.196 1.068; C 2.947 0.592 0.757; C 2.961 -0.042 -0.630; N 1.855 -1.025 -0.750; H -0.381 -1.715 2.182; H -1.207 -0.322 2.441; H 1.628 -0.919 2.882; H 0.497 -0.147 4.014; H 0.453 1.923 2.644; H 2.120 1.508 3.121; H 1.605 2.158 0.722; H 3.160 -0.179 1.511; H 3.734 1.357 0.826; H 2.816 0.721 -1.408; H 3.932 -0.529 -0.799; H 2.053 -1.863 -0.194; H 1.748 -1.337 -1.720; O -0.020 1.146 -1.946; O -1.544 -1.363 -0.840; O -1.643 1.484 0.461; H 0.362 0.700 -2.722; H -1.466 2.395 0.167; H -1.510 -2.281 -0.518; H -2.511 1.251 0.088; H -1.548 -1.417 -1.812; H -0.898 1.460 -2.224", "forms_compared_with_outer_waters": {"about": "Each is from its own search, and as DFT left it. Their free energies are by ωB97M-V and the learned potential's vibrations, and are unsure by about 10 kJ/mol. ", "forms": [{"form": "[In(C₄H₁₃N₃)(H₂O)₃]³⁺", "spin": "singlet", "shape": "octahedral", "donors": {"amine N (like atom 1) of C₄H₁₃N₃": 2, "amine N (like atom 2) of C₄H₁₃N₃": 1, "H₂O": 3}, "free_energy_kJ_per_mol": 0}, {"form": "[In(C₄H₁₄N₃)(OH)(H₂O)₃]³⁺", "spin": "singlet", "shape": "octahedral", "donors": {"amine N (like atom 2) of C₄H₁₄N₃": 1, "amine N (like atom 1) of C₄H₁₄N₃": 1, "H₂O": 3, "OH": 1}, "the_ligands'_movable_protons_are_on": {"amine N (like atom 1)": 1}, "free_energy_kJ_per_mol": 13}]}, "its_clusters_with_outer_waters": [{"hydrogen_bonds_given_to_the_outer_waters": 9, "hydrogen_bonds_taken_from_them": 3, "ωB97M-V_charge_on_them_e": 0.58, "B3LYP-D4_bonds_to_the_centre_Å": {"amine N (like atom 1) of C₄H₁₃N₃": [2.252, 2.267], "amine N (like atom 2) of C₄H₁₃N₃": [2.302], "H₂O": [2.199, 2.223, 2.259]}, "ωB97M-V_chemical_potential_less_that_with_no_outer_waters_kJ_per_mol": -39.0}], "the_first_cluster's_B3LYP-D4_atoms_Å": "In 0.000 0.000 0.000; N 0.185 -0.450 2.215; C 1.278 0.351 2.815; C 1.448 1.692 2.097; N 1.623 1.501 0.640; C 2.956 0.985 0.237; C 2.865 0.093 -0.999; N 1.869 -0.979 -0.786; H 0.353 -1.449 2.352; H -0.713 -0.236 2.662; H 2.202 -0.238 2.749; H 1.080 0.540 3.880; H 0.554 2.315 2.241; H 2.310 2.226 2.528; H 1.447 2.385 0.156; H 3.368 0.402 1.071; H 3.642 1.822 0.042; H 2.553 0.680 -1.875; H 3.859 -0.330 -1.209; H 2.210 -1.675 -0.102; H 1.677 -1.467 -1.666; O -0.264 0.715 -2.126; O -1.354 -1.713 -0.261; O -1.647 1.419 0.466; H 0.174 0.068 -2.747; H -1.399 2.383 0.317; H -2.233 -1.606 0.225; H -2.512 1.249 -0.007; H -1.561 -1.933 -1.214; H -1.217 0.725 -2.424; O 0.865 3.251 -1.916; H 0.490 2.370 -2.142; H 0.852 3.761 -2.739; O -2.783 0.424 -2.960; H -3.359 0.581 -2.165; H -3.165 0.930 -3.693; O -6.054 2.471 -0.054; H -6.769 2.077 0.471; H -5.759 3.230 0.472; O -4.917 -3.661 1.752; H -4.390 -4.456 1.573; H -5.144 -3.726 2.693; O -0.856 3.904 0.086; H -1.546 4.520 -0.203; H -0.249 3.799 -0.691; O -3.992 0.758 -0.615; H -4.751 1.348 -0.387; H -4.078 -0.058 -0.069; O 2.495 -2.891 1.378; H 1.578 -3.260 1.366; H 3.073 -3.647 1.198; O -3.596 -1.368 1.049; H -4.067 -2.183 1.349; H -3.364 -0.843 1.850; O 0.689 -1.338 -3.563; H 0.869 -1.262 -4.512; H -0.182 -1.792 -3.488; O -2.622 0.433 2.895; H -2.362 1.029 2.160; H -3.131 0.976 3.515; O -1.851 -2.126 -2.848; H -2.329 -1.281 -3.035; H -2.436 -2.846 -3.130; O -0.115 -3.759 1.218; H -0.579 -3.075 0.685; H -0.597 -3.790 2.058"}], "run_times": ["a search by a learned potential (OrbMol-v2, with a cheap continuum), with single points by B3LYP-D4 in C-PCM water in PySCF, 3 runs (3 to 25 atoms): 18 to 179 s each on 8 vCPUs (AMD EPYC).", "relaxation of the likeliest forms by B3LYP-D4 in C-PCM water, in PySCF, 4 runs (19 to 33 atoms): 99 to 591 s each on 8 vCPUs (AMD EPYC, Intel Xeon).", "a search by a learned potential (OrbMol-v2, with a cheap continuum), with single points and forces by B3LYP-D4 in C-PCM water in PySCF (25 atoms): 411 s on 8 vCPUs (AMD EPYC).", "relaxation of the likeliest forms by B3LYP-D4 in C-PCM water, in PySCF (3 atoms): 17 s on 4 vCPUs (AMD EPYC).", "vibrations by B3LYP-D4 in C-PCM water, in PySCF (3 atoms): 5 s on 4 vCPUs (AMD EPYC).", "def2-TZVPD single points in PySCF, in four functionals in SMD water, and in ωB97M-V also in C-PCM and a vacuum, 10 runs (3 to 30 atoms): 11 to 908 s each on 4 vCPUs (AMD EPYC, Intel Xeon).", "vibrations by B3LYP-D4 in C-PCM water, in PySCF, 8 runs (19 to 33 atoms): 150 to 2,057 s each on 16 vCPUs (AMD EPYC, Intel Xeon).", "a search of outer waters by a learned potential (OrbMol-v2, with a cheap continuum), 9 runs (55 to 69 atoms): 591 to 2,164 s each on 32 vCPUs (AMD EPYC, Intel Xeon).", "relaxation with outer waters by B3LYP-D4 in C-PCM water, in PySCF, 7 runs (55 to 61 atoms): 535 to 1,228 s each on 16 vCPUs (AMD EPYC, Intel Xeon).", "def2-TZVPD single points in PySCF, in three functionals in SMD water, 5 runs (55 to 56 atoms): 849 to 1,727 s each on 16 vCPUs (AMD EPYC, Intel Xeon).", "def2-TZVPD single points in PySCF, in three functionals in SMD water, 4 runs (61 to 69 atoms): 846 to 1,224 s each on 32 vCPUs (AMD EPYC, Intel Xeon).", "vibrations with outer waters by B3LYP-D4 in C-PCM water, in PySCF, 13 runs (55 to 66 atoms): 1,530 to 3,129 s each on 32 vCPUs (AMD EPYC, Intel Xeon).", "a search by a learned potential (OrbMol-v2, with a cheap continuum), with single points and forces by B3LYP-D4 in C-PCM water in PySCF (39 atoms): 1,073 s on 16 vCPUs (AMD EPYC).", "relaxation of the likeliest forms by B3LYP-D4 in C-PCM water, in PySCF (36 atoms): 1,344 s on 16 vCPUs (AMD EPYC).", "def2-TZVPD single points in PySCF, in four functionals in SMD water, and in ωB97M-V also in C-PCM and a vacuum, 4 runs (33 to 36 atoms): 701 to 1,099 s each on 8 vCPUs (AMD EPYC, Intel Xeon).", "a search for forms with more bound waters by a learned potential (OrbMol-v2, with a cheap continuum), with single points by B3LYP-D4 in C-PCM water in PySCF (36 atoms): 127 s on 8 vCPUs (AMD EPYC).", "relaxation with outer waters by B3LYP-D4 in C-PCM water, in PySCF, 2 runs (66 to 69 atoms): 756 to 1,074 s each on 32 vCPUs (AMD EPYC, Intel Xeon)."]}